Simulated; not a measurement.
{"formula": "NiIrSe4", "space_group": "P2/m", "property": "Mössbauer parameters", "of": {"nucleus": "193Ir"}, "method": {"name": "r²SCAN+rVV10", "program": "dft", "known_error": "These runs use's own PAW data, which differ from the ground state's."}, "notes": ["Spin–orbit coupling is left out, which can move the gradients at and beside Ir. In our tests it moved some heavy elements' by next to nothing, and Bi's in Bi₂Se₃ by over half."], "values": {"sites": {"Ir": {"isomer_shift_mm_per_s": -0.44, "quadrupole_splitting_mm_per_s": 1.69, "Vzz_1e21_V_per_m2": 10.1, "asymmetry": 0.75, "Vzz_axis": "along a"}}}, "structure": {"cell": {"a": 5.013, "b": 3.647, "c": 6.236, "beta": 92.13}, "sites": [["Ni", "1a", 0, 0, 0], ["Ir", "1f", 0, 0.5, 0.5], ["Se", "2m", 0.2666, 0, 0.347], ["Se", "2n", 0.2349, 0.5, 0.8533]], "relaxed_in": "r²SCAN+rVV10", "starting_structure": "a calculated one from the Alexandria database"}, "ground_state": {"method": "r²SCAN+rVV10", "program": "dft", "energy_above_hull_meV_per_atom": 30, "magnetic_order": "none"}, "notes_on_the_results": {"notes": ["The parameters are for atoms at rest. Velocities are for the γ ray of 73 keV. The splitting has the sign of eQVzz, for the ground level's tabulated quadrupole moment Q of +751 mb (Stone, IAEA, INDC(NDS)-0833, 2021).", "By Löwdin's projections in the DFT code, Ir's d orbitals hold 7.89 electrons, and dxy + dx²−y² − (dxz + dyz)/2 − dz² is +0.02, with z along the axis of Vzz. These counts move charge from anions to cations, so they compare only between sites with like neighbours, and to about 0.03 electron. A positive imbalance makes Vzz more positive, but uneven p orbitals, which aren't counted, often outweigh it.", "The isomer shift is against Ir metal, from the density at the nucleus by a straight line that is fitted to the measured shifts of 7 sites. So few sites make the known error itself unsure, and five of them are complex ions, which we calculated in salts of our own choice."]}, "run_times": {"this_property": ["r²SCAN+rVV10 single point with electric field gradients (6 atoms, 3,456 k-points): 24 s on 16 vCPUs (Intel Xeon).", "r²SCAN+rVV10 single point with electric field gradients on a coarser k-mesh as a check (6 atoms, 1,650 k-points): 58 s on 4 vCPUs (Intel Xeon).", "r²SCAN+rVV10 single point (6 atoms, 756 k-points): 13 s on 16 vCPUs (AMD EPYC).", "Together these used 14 vCPU-minutes."]}}